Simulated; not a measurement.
{"formula": "SrCuZn", "space_group": "C2/m", "property": "electric field gradients and quadrupole couplings", "method": {"name": "r²SCAN", "program": "dft", "known_error": "In our tests on 74 crystals, 83 quadrupole couplings of various elements lay typically 10% from the measured ones, and within 25% four times in five, though small ones can be far off."}, "notes": ["The gradients are for atoms at rest. Vzz is the tensor's principal value of largest size. A coupling is the size of eQVzz/h, for the isotope's tabulated quadrupole moment Q (Stone, IAEA, INDC(NDS)-0833, 2021)."], "caution": "Some of these results are doubtful; see the notes after them.", "structure": {"cell": {"a": 11.105, "b": 4.155, "c": 7.213, "beta": 125.3}, "sites": [["Sr", "4i", 0.0703, 0, 0.3005], ["Cu", "4i", 0.3681, 0, 0.3152], ["Zn", "4i", 0.2775, 0, 0.9021]], "relaxed_in": "r²SCAN", "starting_structure": "a guess, made by putting other elements into a known structure and scaling its cell"}, "values": {"sites": {"Sr": {"Vzz_1e21_V_per_m2": 3.55, "asymmetry": 0.1, "isotope": "87Sr", "quadrupole_coupling_size_MHz": 26.2, "highest_NQR_line_MHz": 4.36}, "Cu": {"Vzz_1e21_V_per_m2": 3.87, "asymmetry": 0.95, "Vzz_axis": "at 52° to its shortest bond (to Zn)", "isotope": "63Cu", "quadrupole_coupling_size_MHz": 20.6, "highest_NQR_line_MHz": 11.7}, "Zn": {"Vzz_1e21_V_per_m2": 3.94, "asymmetry": 0.25, "isotope": "67Zn", "quadrupole_coupling_size_MHz": 11.6, "highest_NQR_line_MHz": 3.44}}}, "ground_state": {"method": "r²SCAN", "program": "dft", "energy_above_hull_meV_per_atom": 36, "magnetic_order": "none"}, "notes_on_the_results": {"notes": ["By Löwdin's projections, Cu's d orbitals hold 9.79 electrons, and dxy + dx²−y² − (dxz + dyz)/2 − dz² is 0.00, with z along the axis of Vzz. These counts move charge from anions to cations, so they compare only between sites with like neighbours, and to about 0.03 electron. A positive imbalance makes Vzz more positive, but uneven p orbitals, which aren't counted, often outweigh it.", "At Sr and Zn, a coarser mesh of k-points may change the gradient by up to a quarter, or by 0.04 × 10²¹ V/m² where it is small.", "Where the asymmetry is near 1, Vzz's sign and axis say little.", "The remaining notes are on the crystal's structure and ground state.", "The crystal's relaxation moved far from the starting structure.", "Another structure of this formula, one from Alexandria in space group P-6m2, lies 6 meV per atom below the crystal."]}, "run_times": {"this_property": ["r²SCAN single point with electric field gradients, 2 runs (6 atoms): 14 s (3,120 k-points) and 17 s (1,350 k-points) on 16 vCPUs.", "r²SCAN single point (6 atoms, 672 k-points): 47 s on 4 vCPUs (Intel Xeon).", "Together these used 11 vCPU-minutes."]}}